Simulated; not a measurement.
{"formula": "La3In4Ge", "space_group": "I4/mcm", "property": "dilute substitutional solute", "of": {"solute": "Au"}, "method": {"name": "r²SCAN supercell, relaxed in a fixed cell and corrected for its strain", "program": "dft", "known_error": "In pure non-magnetic metals, plain r²SCAN missed 22 measured heats of solution by 0.13 eV on average and up to 0.5, 32 changes of volume by 0.6 Å³ and up to 3.8, with transition metals' the worst, and 18 bindings with a vacancy by 0.07 eV and up to 0.2, and all three heats at saturation were 0.3 to 0.7 eV too high; no compound was checked."}, "notes": ["One atom of Au took the place of one of Ge or In or La in a supercell of 64 atoms that repeats every 12.3 Å, and the atoms were relaxed in the fixed cell. Each of four unlike sites was calculated.", "An element's sites are numbered in the order in which the structure lists them."], "values": {"replaces": "Ge", "heat_of_solution_from_its_element_eV": -1.05, "chemical_potential_of_the_replaced_atom_for_that_heat_from_its_element_eV": -0.89, "heat_of_solution_at_saturation_eV": 0.02, "change_of_volume_Å3_per_solute_atom": 5.0}, "structure": {"cell": {"a": 8.683, "c": 12.168}, "sites": [["La", "4a", 0, 0, 0.25], ["La", "8h", 0.166, 0.666, 0], ["In", "16l", 0.1423, 0.6423, 0.3149], ["Ge", "4c", 0, 0, 0]], "relaxed_in": "r²SCAN", "starting_structure": "a calculated one from the Materials Project"}, "ground_state": {"method": "r²SCAN", "program": "dft", "energy_above_hull_meV_per_atom": 10, "magnetic_order": "none"}, "notes_on_the_results": {"notes": ["Its heat of solution on Ge is −1.05 eV, counted from fcc Au (space group Fm-3m), so dissolving it gives off heat. That is for the growth of the host that favours the solute most, with a chemical potential, counted from the element at 0 K, of −0.89 eV for Ge, in equilibrium with solid La₄Ge₃ (structure by analogy), solid LaIn₂ from the Materials Project and solid La₂InGe₂ from the Materials Project. The heat would be −0.48 eV on In, 1.52 eV on La2 and 1.84 eV on La1, in the growth that favours each. At saturation the heat on Ge is 0.02 eV, with chemical potentials, counted from the elements at 0 K, of −1.07 eV for Au and −0.89 eV for Ge, in equilibrium with solid La₄Ge₃ (structure by analogy), solid LaIn₂ from the Materials Project, solid La₂InGe₂ from the Materials Project and solid LaAuIn from the Materials Project. That heat depends on how stable solid La₄Ge₃ really is, for which only a predicted structure was used. With little or no cost even then, it may dissolve far beyond the dilute limit, or form a compound that isn't listed.", "With the Au on Ge, relaxing moves the nearest atoms: 6 La by 0.08 Å outwards on average. The Au stays on the site, and as nearest neighbours has 6 La at 3.10 to 3.33 Å. By the cell's stress and the host's bulk modulus, each atom of Au would swell the crystal by 5.0 Å³, or 17% of a mean atom's volume. This state has no moments, and no run started with one on the solute.", "On In the Au would change the volume by −6.4 Å³, and has 4 In at 2.87 to 3.61 Å and 5 La at 3.13 to 3.50 Å. On La2 it would change the volume by −0.8 Å³, ends 1.37 Å off the site, and has 2 Ge at 2.53 Å and 2 In at 2.66 Å. On La1 it would change the volume by −12.1 Å³, ends 0.93 Å off the site, and has 2 Ge at 2.58 to 2.62 Å and 3 In at 2.82 to 3.05 Å.", "No site between the atoms was calculated. Each cell was relaxed again after the Au had been pushed 0.3 Å off its place, so that no symmetry could hold it. That lowered the cell's energy by 0.38 eV for the lone Au on La1, and the results above are for that form. A lower form may still have been missed. Zero-point motion and the entropy of vibrations are left out."]}, "run_times": {"this_property": ["Choice of a supercell: 2 s on 16 vCPUs (AMD EPYC).", "r²SCAN single point, 8 runs: from 12 s (16 atoms, 300 k-points) to 6.5 min (64 atoms, 75 k-points) on 16 vCPUs (AMD EPYC), summing to 17 min.", "r²SCAN relaxation in a fixed cell, 13 runs (64 atoms, 16 k-points): from 30 s (4 steps) to 5.1 min (9 steps) on 16 vCPUs (AMD EPYC), summing to 25 min.", "Together these used 11 vCPU-hours.", "Its runs, timed or not, include those on the perfect crystal, but not any shared ones behind its elements' energies and its competing phases."]}}